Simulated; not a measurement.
{"series": "A molecule breaks one of a surface atom's bonds (the proton's relay: none; the surface: Si(100)-(2×1), with one F on each dimer atom; the site: 1; the bond: to *SiF (a dimer bond); the atom's end groups: F; the atom's bonds to the solid: 3)", "what_changes": "the etchant", "about": "These values are gathered from the members' own records, and the series may have further members that aren't given here. A pair of members is compared in the methods that have both. The methods disagree on it if two put it in opposite orders, each by more than any stated margin, and it's otherwise too close to tell if one is within that margin. Signs are counted likewise. A percentage is null where the mean size is within the margin. Agreement between methods doesn't show that they're right.", "quantities": [{"quantity": "the barrier from the lowest earlier minimum on the surface to the saddle, in eV", "methods_and_checks": ["Plane-wave PAW DFT on slabs in VASP 6.6.1, with no zero-point terms. A learned potential proposed the structures, r²SCAN+rVV10 converged them, and any other method is a single point on those. Where 17 saddles from the same search were set against experiments, mostly for small molecules on silicon and metals, r²SCAN+rVV10's energy from the gas was off by 0.38 eV on average (70% of their mean size), and too low in 16. Against seven measured activation energies of eliminations from silanes, halodisilanes and germanes in the gas, r²SCAN+rVV10 with zero-point terms was off by 0.18 eV on average (8%), and missed our mark on the changes between like reactions (0.28 eV off, or about 100% of their mean size). On those molecules ωB97M-V (7%) and CCSD(T) (5%) met our marks. The highest step of one atom's removal didn't predict the measured activation energies of eight whole etches of Si and SiO₂, and missed our mark. Three of those, all by halogens or their atoms, had a stage for which no path to a stable product was found, and the other five were off by 0.8 eV on average (about 80%). These checks, and any counts of repeated searches, are from calculations in our DFT code, another code. The quickest 26 of 28 steps that were searched afresh in both codes had the same sort of outcome, though in one a search found only a part of the path. Their r²SCAN+rVV10 barriers and other energies differed by a mean 0.018 eV (under 2%), and by at most 0.05 eV but for two reaction energies (0.13 and 0.28 eV), whose searches probably found different products. The other 2 weren't compared. RPBE has no dispersion term, so can put a state that dispersion binds, as it does a large adsorbed molecule, far too high. The methods' agreement is therefore also counted without it. A value “on a cluster” is a hybrid's on the slab, corrected to the named method on a cluster that is cut from it, and so isn't independent of that hybrid's."], "members": [{"member": "Br₂", "note": "Its own record lists a doubt. A search for the etchant's first reaction there has a record of its own. Its molecule's second half binds only later, and may well land elsewhere.", "r²SCAN+rVV10": 0.33, "HSE06-D3(BJ)": 0.44, "rev-vdW-DF2": 0.23, "RPBE": 0.52, "ωB97M-V on a cluster": 0.69}, {"member": "ClF", "note": "Its own record lists a doubt. A search for the etchant's first reaction there has a record of its own. Its path was found by leading the etchant in along one line, and a free one may react elsewhere first. Its molecule's second half binds only later, and may well land elsewhere.", "r²SCAN+rVV10": 0.32, "HSE06-D3(BJ)": 0.4, "rev-vdW-DF2": 0.28, "RPBE": 0.37, "ωB97M-V on a cluster": 0.47}, {"member": "Cl₂", "note": "Its own record lists a doubt. Its path was found by leading the etchant in along one line, and a free one may react elsewhere first. Its molecule's second half binds only later, and may well land elsewhere.", "r²SCAN+rVV10": 0.34, "HSE06-D3(BJ)": 0.54, "rev-vdW-DF2": 0.25, "RPBE": 0.53, "ωB97M-V on a cluster": 0.8}, {"member": "HCl", "r²SCAN+rVV10": 1.33, "HSE06-D3(BJ)": 1.5, "rev-vdW-DF2": 1.25, "RPBE": 1.53, "ωB97M-V on a cluster": 1.63}, {"member": "H₂O", "r²SCAN+rVV10": 1.22, "HSE06-D3(BJ)": 1.2, "rev-vdW-DF2": 1.15, "RPBE": 1.23, "ωB97M-V on a cluster": 1.22}], "agreement": {"margin": 0.03, "all methods but RPBE and ωB97M-V on a cluster": {"on_each_member's_sign": {"agree": 5, "disagree": 0}, "on_each_pair's_order": {"agree": 7, "disagree": 1, "too_close_to_tell": 2}}, "all methods": {"on_each_member's_sign": {"agree": 5, "disagree": 0}, "on_each_pair's_order": {"agree": 7, "disagree": 1, "too_close_to_tell": 2}}, "HSE06-D3(BJ) against r²SCAN+rVV10": {"on_each_member's_sign": {"agree": 5, "disagree": 0}, "on_each_pair's_order": {"agree": 7, "disagree": 0, "too_close_to_tell": 3}, "mean_difference": 0.108, "mean_absolute_difference_as_percent_of_the_mean_size": 16.4, "mean_absolute_difference_in_changes_between_members_as_percent_of_their_mean_size": 18.2}, "rev-vdW-DF2 against r²SCAN+rVV10": {"on_each_member's_sign": {"agree": 5, "disagree": 0}, "on_each_pair's_order": {"agree": 7, "disagree": 0, "too_close_to_tell": 3}, "mean_difference": -0.076, "mean_absolute_difference_as_percent_of_the_mean_size": 10.7, "mean_absolute_difference_in_changes_between_members_as_percent_of_their_mean_size": 4.8}, "RPBE against r²SCAN+rVV10": {"on_each_member's_sign": {"agree": 5, "disagree": 0}, "on_each_pair's_order": {"agree": 7, "disagree": 0, "too_close_to_tell": 3}, "mean_difference": 0.128, "mean_absolute_difference_as_percent_of_the_mean_size": 18.1, "mean_absolute_difference_in_changes_between_members_as_percent_of_their_mean_size": 17.9}, "ωB97M-V on a cluster against r²SCAN+rVV10": {"on_each_member's_sign": {"agree": 5, "disagree": 0}, "on_each_pair's_order": {"agree": 7, "disagree": 0, "too_close_to_tell": 3}, "mean_difference": 0.254, "mean_absolute_difference_as_percent_of_the_mean_size": 35.9, "mean_absolute_difference_in_changes_between_members_as_percent_of_their_mean_size": 38.8}}}, {"quantity": "the largest rise on the whole way from the reactants to the products, any desorption included, in eV", "methods_and_checks": ["Plane-wave PAW DFT on slabs in VASP 6.6.1, with no zero-point terms. A learned potential proposed the structures, r²SCAN+rVV10 converged them, and any other method is a single point on those. Where 17 saddles from the same search were set against experiments, mostly for small molecules on silicon and metals, r²SCAN+rVV10's energy from the gas was off by 0.38 eV on average (70% of their mean size), and too low in 16. Against seven measured activation energies of eliminations from silanes, halodisilanes and germanes in the gas, r²SCAN+rVV10 with zero-point terms was off by 0.18 eV on average (8%), and missed our mark on the changes between like reactions (0.28 eV off, or about 100% of their mean size). On those molecules ωB97M-V (7%) and CCSD(T) (5%) met our marks. The highest step of one atom's removal didn't predict the measured activation energies of eight whole etches of Si and SiO₂, and missed our mark. Three of those, all by halogens or their atoms, had a stage for which no path to a stable product was found, and the other five were off by 0.8 eV on average (about 80%). These checks, and any counts of repeated searches, are from calculations in our DFT code, another code. The quickest 26 of 28 steps that were searched afresh in both codes had the same sort of outcome, though in one a search found only a part of the path. Their r²SCAN+rVV10 barriers and other energies differed by a mean 0.018 eV (under 2%), and by at most 0.05 eV but for two reaction energies (0.13 and 0.28 eV), whose searches probably found different products. The other 2 weren't compared. RPBE has no dispersion term, so can put a state that dispersion binds, as it does a large adsorbed molecule, far too high. The methods' agreement is therefore also counted without it. A value “on a cluster” is a hybrid's on the slab, corrected to the named method on a cluster that is cut from it, and so isn't independent of that hybrid's."], "members": [{"member": "Br₂", "note": "Its own record lists a doubt. A search for the etchant's first reaction there has a record of its own. Its molecule's second half binds only later, and may well land elsewhere.", "r²SCAN+rVV10": 0.33, "HSE06-D3(BJ)": 0.44, "rev-vdW-DF2": 0.23, "RPBE": 0.7, "ωB97M-V on a cluster": 0.69}, {"member": "ClF", "note": "Its own record lists a doubt. A search for the etchant's first reaction there has a record of its own. Its path was found by leading the etchant in along one line, and a free one may react elsewhere first. Its molecule's second half binds only later, and may well land elsewhere.", "r²SCAN+rVV10": 0.32, "HSE06-D3(BJ)": 0.4, "rev-vdW-DF2": 0.28, "RPBE": 0.56, "ωB97M-V on a cluster": 0.47}, {"member": "Cl₂", "note": "Its own record lists a doubt. Its path was found by leading the etchant in along one line, and a free one may react elsewhere first. Its molecule's second half binds only later, and may well land elsewhere.", "r²SCAN+rVV10": 0.34, "HSE06-D3(BJ)": 0.54, "rev-vdW-DF2": 0.25, "RPBE": 0.71, "ωB97M-V on a cluster": 0.8}, {"member": "HCl", "r²SCAN+rVV10": 1.33, "HSE06-D3(BJ)": 1.5, "rev-vdW-DF2": 1.25, "RPBE": 1.69, "ωB97M-V on a cluster": 1.63}, {"member": "H₂O", "r²SCAN+rVV10": 1.22, "HSE06-D3(BJ)": 1.2, "rev-vdW-DF2": 1.15, "RPBE": 1.23, "ωB97M-V on a cluster": 1.22}], "agreement": {"margin": 0.03, "all methods but RPBE and ωB97M-V on a cluster": {"on_each_member's_sign": {"agree": 5, "disagree": 0}, "on_each_pair's_order": {"agree": 7, "disagree": 1, "too_close_to_tell": 2}}, "all methods": {"on_each_member's_sign": {"agree": 5, "disagree": 0}, "on_each_pair's_order": {"agree": 7, "disagree": 1, "too_close_to_tell": 2}}, "HSE06-D3(BJ) against r²SCAN+rVV10": {"on_each_member's_sign": {"agree": 5, "disagree": 0}, "on_each_pair's_order": {"agree": 7, "disagree": 0, "too_close_to_tell": 3}, "mean_difference": 0.108, "mean_absolute_difference_as_percent_of_the_mean_size": 16.4, "mean_absolute_difference_in_changes_between_members_as_percent_of_their_mean_size": 18.2}, "rev-vdW-DF2 against r²SCAN+rVV10": {"on_each_member's_sign": {"agree": 5, "disagree": 0}, "on_each_pair's_order": {"agree": 7, "disagree": 0, "too_close_to_tell": 3}, "mean_difference": -0.076, "mean_absolute_difference_as_percent_of_the_mean_size": 10.7, "mean_absolute_difference_in_changes_between_members_as_percent_of_their_mean_size": 4.8}, "RPBE against r²SCAN+rVV10": {"on_each_member's_sign": {"agree": 5, "disagree": 0}, "on_each_pair's_order": {"agree": 7, "disagree": 0, "too_close_to_tell": 3}, "mean_difference": 0.27, "mean_absolute_difference_as_percent_of_the_mean_size": 38.1, "mean_absolute_difference_in_changes_between_members_as_percent_of_their_mean_size": 29.2}, "ωB97M-V on a cluster against r²SCAN+rVV10": {"on_each_member's_sign": {"agree": 5, "disagree": 0}, "on_each_pair's_order": {"agree": 7, "disagree": 0, "too_close_to_tell": 3}, "mean_difference": 0.254, "mean_absolute_difference_as_percent_of_the_mean_size": 35.9, "mean_absolute_difference_in_changes_between_members_as_percent_of_their_mean_size": 38.8}}}, {"quantity": "the saddle's energy from the gas, in eV", "methods_and_checks": ["Plane-wave PAW DFT on slabs in VASP 6.6.1, with no zero-point terms. A learned potential proposed the structures, r²SCAN+rVV10 converged them, and any other method is a single point on those. Where 17 saddles from the same search were set against experiments, mostly for small molecules on silicon and metals, r²SCAN+rVV10's energy from the gas was off by 0.38 eV on average (70% of their mean size), and too low in 16. Against seven measured activation energies of eliminations from silanes, halodisilanes and germanes in the gas, r²SCAN+rVV10 with zero-point terms was off by 0.18 eV on average (8%), and missed our mark on the changes between like reactions (0.28 eV off, or about 100% of their mean size). On those molecules ωB97M-V (7%) and CCSD(T) (5%) met our marks. The highest step of one atom's removal didn't predict the measured activation energies of eight whole etches of Si and SiO₂, and missed our mark. Three of those, all by halogens or their atoms, had a stage for which no path to a stable product was found, and the other five were off by 0.8 eV on average (about 80%). These checks, and any counts of repeated searches, are from calculations in our DFT code, another code. The quickest 26 of 28 steps that were searched afresh in both codes had the same sort of outcome, though in one a search found only a part of the path. Their r²SCAN+rVV10 barriers and other energies differed by a mean 0.018 eV (under 2%), and by at most 0.05 eV but for two reaction energies (0.13 and 0.28 eV), whose searches probably found different products. The other 2 weren't compared. RPBE has no dispersion term, so can put a state that dispersion binds, as it does a large adsorbed molecule, far too high. The methods' agreement is therefore also counted without it. A value “on a cluster” is a hybrid's on the slab, corrected to the named method on a cluster that is cut from it, and so isn't independent of that hybrid's."], "members": [{"member": "Br₂", "note": "Its own record lists a doubt. A search for the etchant's first reaction there has a record of its own. Its molecule's second half binds only later, and may well land elsewhere.", "r²SCAN+rVV10": 0.08, "HSE06-D3(BJ)": 0.18, "rev-vdW-DF2": 0.02, "RPBE": 0.7, "ωB97M-V on a cluster": 0.46}, {"member": "ClF", "note": "Its own record lists a doubt. A search for the etchant's first reaction there has a record of its own. Its path was found by leading the etchant in along one line, and a free one may react elsewhere first. Its molecule's second half binds only later, and may well land elsewhere.", "r²SCAN+rVV10": 0.0, "HSE06-D3(BJ)": 0.17, "rev-vdW-DF2": 0.02, "RPBE": 0.56, "ωB97M-V on a cluster": 0.24}, {"member": "Cl₂", "note": "Its own record lists a doubt. Its path was found by leading the etchant in along one line, and a free one may react elsewhere first. Its molecule's second half binds only later, and may well land elsewhere.", "r²SCAN+rVV10": 0.11, "HSE06-D3(BJ)": 0.33, "rev-vdW-DF2": 0.06, "RPBE": 0.71, "ωB97M-V on a cluster": 0.6}, {"member": "HCl", "r²SCAN+rVV10": 1.1, "HSE06-D3(BJ)": 1.31, "rev-vdW-DF2": 1.06, "RPBE": 1.69, "ωB97M-V on a cluster": 1.45}, {"member": "H₂O", "r²SCAN+rVV10": 0.62, "HSE06-D3(BJ)": 0.68, "rev-vdW-DF2": 0.6, "RPBE": 1.16, "ωB97M-V on a cluster": 0.68}], "agreement": {"margin": 0.03, "all methods but RPBE and ωB97M-V on a cluster": {"on_each_member's_sign": {"agree": 3, "disagree": 0, "too_close_to_tell": 2}, "on_each_pair's_order": {"agree": 8, "disagree": 0, "too_close_to_tell": 2}}, "all methods": {"on_each_member's_sign": {"agree": 3, "disagree": 0, "too_close_to_tell": 2}, "on_each_pair's_order": {"agree": 8, "disagree": 0, "too_close_to_tell": 2}}, "HSE06-D3(BJ) against r²SCAN+rVV10": {"on_each_member's_sign": {"agree": 4, "disagree": 0, "too_close_to_tell": 1}, "on_each_pair's_order": {"agree": 8, "disagree": 0, "too_close_to_tell": 2}, "mean_difference": 0.152, "mean_absolute_difference_as_percent_of_the_mean_size": 39.8, "mean_absolute_difference_in_changes_between_members_as_percent_of_their_mean_size": 15.7}, "rev-vdW-DF2 against r²SCAN+rVV10": {"on_each_member's_sign": {"agree": 3, "disagree": 0, "too_close_to_tell": 2}, "on_each_pair's_order": {"agree": 8, "disagree": 0, "too_close_to_tell": 2}, "mean_difference": -0.03, "mean_absolute_difference_as_percent_of_the_mean_size": 9.9, "mean_absolute_difference_in_changes_between_members_as_percent_of_their_mean_size": 6.9}, "RPBE against r²SCAN+rVV10": {"on_each_member's_sign": {"agree": 4, "disagree": 0, "too_close_to_tell": 1}, "on_each_pair's_order": {"agree": 9, "disagree": 0, "too_close_to_tell": 1}, "mean_difference": 0.582, "mean_absolute_difference_as_percent_of_the_mean_size": 152.4, "mean_absolute_difference_in_changes_between_members_as_percent_of_their_mean_size": 7.3}, "ωB97M-V on a cluster against r²SCAN+rVV10": {"on_each_member's_sign": {"agree": 4, "disagree": 0, "too_close_to_tell": 1}, "on_each_pair's_order": {"agree": 9, "disagree": 0, "too_close_to_tell": 1}, "mean_difference": 0.304, "mean_absolute_difference_as_percent_of_the_mean_size": 79.6, "mean_absolute_difference_in_changes_between_members_as_percent_of_their_mean_size": 36.5}}}, {"quantity": "the adsorption energy, in eV", "methods_and_checks": ["Plane-wave PAW DFT on slabs in VASP 6.6.1, with no zero-point terms. A learned potential proposed the structures, r²SCAN+rVV10 converged them, and any other method is a single point on those. Where 17 saddles from the same search were set against experiments, mostly for small molecules on silicon and metals, r²SCAN+rVV10's energy from the gas was off by 0.38 eV on average (70% of their mean size), and too low in 16. Against seven measured activation energies of eliminations from silanes, halodisilanes and germanes in the gas, r²SCAN+rVV10 with zero-point terms was off by 0.18 eV on average (8%), and missed our mark on the changes between like reactions (0.28 eV off, or about 100% of their mean size). On those molecules ωB97M-V (7%) and CCSD(T) (5%) met our marks. The highest step of one atom's removal didn't predict the measured activation energies of eight whole etches of Si and SiO₂, and missed our mark. Three of those, all by halogens or their atoms, had a stage for which no path to a stable product was found, and the other five were off by 0.8 eV on average (about 80%). These checks, and any counts of repeated searches, are from calculations in our DFT code, another code. The quickest 26 of 28 steps that were searched afresh in both codes had the same sort of outcome, though in one a search found only a part of the path. Their r²SCAN+rVV10 barriers and other energies differed by a mean 0.018 eV (under 2%), and by at most 0.05 eV but for two reaction energies (0.13 and 0.28 eV), whose searches probably found different products. The other 2 weren't compared. RPBE has no dispersion term, so can put a state that dispersion binds, as it does a large adsorbed molecule, far too high. The methods' agreement is therefore also counted without it. A value “on a cluster” is a hybrid's on the slab, corrected to the named method on a cluster that is cut from it, and so isn't independent of that hybrid's."], "members": [{"member": "Br₂", "note": "Its own record lists a doubt. A search for the etchant's first reaction there has a record of its own.", "r²SCAN+rVV10": -0.25, "HSE06-D3(BJ)": -0.25, "rev-vdW-DF2": -0.21, "RPBE": 0.18, "ωB97M-V on a cluster": -0.23}, {"member": "ClF", "note": "Its own record lists a doubt. A search for the etchant's first reaction there has a record of its own.", "r²SCAN+rVV10": -0.32, "HSE06-D3(BJ)": -0.23, "rev-vdW-DF2": -0.26, "RPBE": 0.18, "ωB97M-V on a cluster": -0.24}, {"member": "Cl₂", "note": "Its own record lists a doubt.", "r²SCAN+rVV10": -0.23, "HSE06-D3(BJ)": -0.21, "rev-vdW-DF2": -0.19, "RPBE": 0.18, "ωB97M-V on a cluster": -0.2}, {"member": "HCl", "r²SCAN+rVV10": -0.23, "HSE06-D3(BJ)": -0.19, "rev-vdW-DF2": -0.19, "RPBE": 0.16, "ωB97M-V on a cluster": -0.19}, {"member": "H₂O", "r²SCAN+rVV10": -0.61, "HSE06-D3(BJ)": -0.52, "rev-vdW-DF2": -0.55, "RPBE": -0.07, "ωB97M-V on a cluster": -0.55}], "agreement": {"margin": 0.03, "all methods but RPBE and ωB97M-V on a cluster": {"on_each_member's_sign": {"agree": 5, "disagree": 0}, "on_each_pair's_order": {"agree": 5, "disagree": 0, "too_close_to_tell": 5}}, "all methods": {"on_each_member's_sign": {"agree": 1, "disagree": 4}, "on_each_pair's_order": {"agree": 4, "disagree": 0, "too_close_to_tell": 6}}, "HSE06-D3(BJ) against r²SCAN+rVV10": {"on_each_member's_sign": {"agree": 5, "disagree": 0}, "on_each_pair's_order": {"agree": 5, "disagree": 0, "too_close_to_tell": 5}, "mean_difference": 0.048, "mean_absolute_difference_as_percent_of_the_mean_size": 14.6, "mean_absolute_difference_in_changes_between_members_as_percent_of_their_mean_size": 29.4}, "rev-vdW-DF2 against r²SCAN+rVV10": {"on_each_member's_sign": {"agree": 5, "disagree": 0}, "on_each_pair's_order": {"agree": 7, "disagree": 0, "too_close_to_tell": 3}, "mean_difference": 0.048, "mean_absolute_difference_as_percent_of_the_mean_size": 14.6, "mean_absolute_difference_in_changes_between_members_as_percent_of_their_mean_size": 7.1}, "RPBE against r²SCAN+rVV10": {"on_each_member's_sign": {"agree": 1, "disagree": 4}, "on_each_pair's_order": {"agree": 4, "disagree": 0, "too_close_to_tell": 6}, "mean_difference": 0.454, "mean_absolute_difference_as_percent_of_the_mean_size": 138.4, "mean_absolute_difference_in_changes_between_members_as_percent_of_their_mean_size": 45.9}, "ωB97M-V on a cluster against r²SCAN+rVV10": {"on_each_member's_sign": {"agree": 5, "disagree": 0}, "on_each_pair's_order": {"agree": 6, "disagree": 0, "too_close_to_tell": 4}, "mean_difference": 0.046, "mean_absolute_difference_as_percent_of_the_mean_size": 14.0, "mean_absolute_difference_in_changes_between_members_as_percent_of_their_mean_size": 17.6}}}, {"quantity": "the reaction energy, in eV", "methods_and_checks": ["Plane-wave PAW DFT on slabs in VASP 6.6.1, with no zero-point terms. A learned potential proposed the structures, r²SCAN+rVV10 converged them, and any other method is a single point on those. Where 17 saddles from the same search were set against experiments, mostly for small molecules on silicon and metals, r²SCAN+rVV10's energy from the gas was off by 0.38 eV on average (70% of their mean size), and too low in 16. Against seven measured activation energies of eliminations from silanes, halodisilanes and germanes in the gas, r²SCAN+rVV10 with zero-point terms was off by 0.18 eV on average (8%), and missed our mark on the changes between like reactions (0.28 eV off, or about 100% of their mean size). On those molecules ωB97M-V (7%) and CCSD(T) (5%) met our marks. The highest step of one atom's removal didn't predict the measured activation energies of eight whole etches of Si and SiO₂, and missed our mark. Three of those, all by halogens or their atoms, had a stage for which no path to a stable product was found, and the other five were off by 0.8 eV on average (about 80%). These checks, and any counts of repeated searches, are from calculations in our DFT code, another code. The quickest 26 of 28 steps that were searched afresh in both codes had the same sort of outcome, though in one a search found only a part of the path. Their r²SCAN+rVV10 barriers and other energies differed by a mean 0.018 eV (under 2%), and by at most 0.05 eV but for two reaction energies (0.13 and 0.28 eV), whose searches probably found different products. The other 2 weren't compared. RPBE has no dispersion term, so can put a state that dispersion binds, as it does a large adsorbed molecule, far too high. The methods' agreement is therefore also counted without it. A value “on a cluster” is a hybrid's on the slab, corrected to the named method on a cluster that is cut from it, and so isn't independent of that hybrid's."], "members": [{"member": "Br₂", "note": "Its own record lists a doubt. A search for the etchant's first reaction there has a record of its own. It's to the lowest product found. The path's own is -2.85 eV in r²SCAN+rVV10.", "r²SCAN+rVV10": -3.02, "HSE06-D3(BJ)": -2.93, "rev-vdW-DF2": -2.7, "RPBE": -1.66}, {"member": "ClF", "note": "Its own record lists a doubt. A search for the etchant's first reaction there has a record of its own.", "r²SCAN+rVV10": -5.64, "HSE06-D3(BJ)": -5.36, "rev-vdW-DF2": -5.14, "RPBE": -4.38, "ωB97M-V on a cluster": -5.55}, {"member": "Cl₂", "note": "Its own record lists a doubt.", "r²SCAN+rVV10": -3.81, "HSE06-D3(BJ)": -3.62, "rev-vdW-DF2": -3.41, "RPBE": -2.51, "ωB97M-V on a cluster": -3.76}, {"member": "HCl", "r²SCAN+rVV10": -1.24, "HSE06-D3(BJ)": -1.09, "rev-vdW-DF2": -1.07, "RPBE": -0.37, "ωB97M-V on a cluster": -1.21}, {"member": "H₂O", "r²SCAN+rVV10": -1.37, "HSE06-D3(BJ)": -1.14, "rev-vdW-DF2": -1.16, "RPBE": -0.52, "ωB97M-V on a cluster": -1.34}], "agreement": {"margin": 0.03, "all methods but RPBE and ωB97M-V on a cluster": {"on_each_member's_sign": {"agree": 5, "disagree": 0}, "on_each_pair's_order": {"agree": 10, "disagree": 0}}, "all methods": {"on_each_member's_sign": {"agree": 5, "disagree": 0}, "on_each_pair's_order": {"agree": 10, "disagree": 0}}, "HSE06-D3(BJ) against r²SCAN+rVV10": {"on_each_member's_sign": {"agree": 5, "disagree": 0}, "on_each_pair's_order": {"agree": 10, "disagree": 0}, "mean_difference": 0.188, "mean_absolute_difference_as_percent_of_the_mean_size": 6.2, "mean_absolute_difference_in_changes_between_members_as_percent_of_their_mean_size": 4.1}, "rev-vdW-DF2 against r²SCAN+rVV10": {"on_each_member's_sign": {"agree": 5, "disagree": 0}, "on_each_pair's_order": {"agree": 10, "disagree": 0}, "mean_difference": 0.32, "mean_absolute_difference_as_percent_of_the_mean_size": 10.6, "mean_absolute_difference_in_changes_between_members_as_percent_of_their_mean_size": 7.6}, "RPBE against r²SCAN+rVV10": {"on_each_member's_sign": {"agree": 5, "disagree": 0}, "on_each_pair's_order": {"agree": 10, "disagree": 0}, "mean_difference": 1.13, "mean_absolute_difference_as_percent_of_the_mean_size": 37.4, "mean_absolute_difference_in_changes_between_members_as_percent_of_their_mean_size": 12.9}, "ωB97M-V on a cluster against r²SCAN+rVV10": {"on_each_member's_sign": {"agree": 4, "disagree": 0}, "on_each_pair's_order": {"agree": 6, "disagree": 0}, "mean_difference": 0.05, "mean_absolute_difference_as_percent_of_the_mean_size": 1.7, "mean_absolute_difference_in_changes_between_members_as_percent_of_their_mean_size": 1.3}}}]}